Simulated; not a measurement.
{"material": "amorphous In₁₇Se₈₃", "family": "infrared chalcogenide glasses", "design": {"base": "Se", "second": "In", "second_percent": 17, "third": null, "third_percent": 0, "fourth": null, "fourth_percent": 0}, "nominal_atomic_percent": {"In": 17.0, "Se": 83.0}, "method": "One cell of this glass, which learned potentials quenched from the melt and DFT then relaxed. One cell's values scatter about the glass's. The melts were cooled under a load, which was chosen to bring six trial glasses near their measured densities. So fast a quench leaves more disorder than a real glass has, and the composition may really crystallise or unmix. VASP then calculated the cells in r²SCAN+rVV10 at one k-point, without spin. A cell counts as relaxed if no force is over 0.15 eV/Å. A learned potential proposes how the ions follow a strain or a field, and directions in which it slides are pinned. That can leave one cell's modulus a fifth too high. The moduli are Voigt's averages, an upper bound. Neighbours are counted within 0.4 Å of the sum of their covalent radii but not across four-membered rings, and their means are over the atoms. The mean bond length averages each kind of bond's median. The formation energy is from the elements' crystals and molecules, whose runs had their own cutoff and k-meshes, with no correction. The electrons' responses are plain r²SCAN's. The spectrum is of independent electrons on a finer mesh, with the empty bands raised by HSE06's shift. Tauc's line is fitted where α is 100,000 to 400,000 per cm. The index is at 1550 nm, from that spectrum alone. The index leaves out the defects' absorption, below the Tauc gap or under 0.25 eV in r²SCAN. A nearly gapless cell's index can be a fifth from the others'.", "check_against_measurements": {"summary": "Against measurements on chalcogenide films and glasses, this method's mean error, and its root-mean-square error in a change, were: density 3% low and 4% (32 cases, and 1 with no value); Young's modulus 14% low and 20% (32 cases); index 7% high and 11% (18 cases); dielectric constant κ 4% high and 24% (8 cases, and 2 with no value); Tauc gap 22% low and 29% (27 cases). Over amorphous materials of all sorts, they were 1% high and 2% for 50 bond lengths, and 1% high and 13% for 53 coordination numbers. Between like materials the Tauc gap did no better than predicting no change. There were too few cases to judge dielectric constant κ. No formation energy or thermal conductivity was compared.", "properties": {"density": {"bar": "met", "least_change_taken_as_resolved": "10%"}, "Young's modulus": {"bar": "missed, with an error in a change of 20%, against a bar of 13% and 44% for predicting no change", "least_change_taken_as_resolved": "22%"}, "refractive index": {"bar": "missed, with an error in a change of 11%, against a bar of 3.5% and 22% for predicting no change", "least_change_taken_as_resolved": "13%"}, "mean bond length": {"bar": "missed, with an error in a change of 2.7% among films, against a bar of 2% and 22% for predicting no change", "least_change_taken_as_resolved": "4%"}, "mean coordination number": {"bar": "missed, with an error in a change of 13% (15% among films), against a bar of 10% and 69% for predicting no change", "least_change_taken_as_resolved": "17%"}}, "failed": {"Tauc gap, between like materials": "an error in a change of 29%, against a bar of 9% and 24% for predicting no change"}}, "atoms_in_the_cell": {"In": 18, "Se": 85}, "density_g_per_cm3": 4.701, "youngs_modulus_gpa": 17.969, "mean_coordination": 2.718, "mean_bond_length_angstrom": 2.553, "formation_energy_ev_per_atom": -0.171, "bulk_modulus_gpa": 13.638, "shear_modulus_gpa": 7.017, "failures": [], "structure_from_the_learned_potential": {"cubic_cell_side_angstrom": 14.515, "positions_angstrom": {"In": [[1.715, 2.217, 13.581], [13.609, 0.899, 6.641], [10.27, 5.614, 6.826], [13.32, 7.693, 5.886], [0.283, 6.349, 12.76], [12.474, 12.649, 9.786], [12.339, 6.731, 10.271], [10.299, 8.475, 3.672], [6.124, 2.947, 6.926], [13.286, 11.431, 4.967], [11.78, 11.124, 1.044], [0.741, 0.362, 2.431], [11.68, 0.395, 3.092], [0.324, 13.034, 13.674], [14.248, 8.456, 2.316], [0.006, 9.94, 12.027], [1.284, 7.121, 9.304], [9.884, 14.062, 7.587]], "Se": [[9.692, 2.325, 12.33], [1.652, 14.241, 6.037], [5.104, 11.089, 2.349], [8.224, 6.421, 0.766], [0.964, 4.067, 6.523], [6.971, 9.274, 6.375], [2.671, 1.73, 1.43], [2.11, 6.124, 7.07], [11.359, 9.427, 5.788], [14.074, 3.467, 0.398], [3.498, 12.923, 8.872], [2.002, 8.0, 11.673], [5.872, 2.362, 13.693], [2.739, 6.972, 3.532], [2.22, 8.052, 1.498], [12.759, 8.05, 12.593], [3.081, 4.708, 3.041], [1.212, 12.884, 4.138], [13.883, 6.131, 3.762], [11.72, 3.342, 11.764], [11.146, 0.341, 9.664], [10.38, 10.795, 9.431], [9.306, 3.474, 7.899], [12.732, 11.985, 12.349], [7.38, 11.925, 11.59], [13.738, 1.751, 4.094], [6.159, 13.581, 6.302], [12.234, 4.486, 13.727], [14.289, 10.609, 0.555], [8.644, 2.812, 2.721], [11.691, 8.473, 1.494], [2.808, 2.858, 5.788], [14.388, 10.624, 9.419], [2.034, 12.315, 1.237], [9.94, 5.851, 4.171], [6.871, 1.186, 2.869], [8.872, 11.678, 7.91], [14.365, 5.047, 10.542], [7.219, 4.63, 8.781], [8.117, 9.5, 2.853], [7.401, 14.315, 11.19], [10.239, 1.802, 1.412], [12.644, 12.99, 6.979], [3.833, 2.098, 7.746], [13.535, 8.551, 8.614], [4.496, 9.306, 9.287], [10.066, 0.926, 5.316], [4.467, 4.275, 13.863], [5.193, 8.554, 4.985], [12.792, 5.652, 7.445], [6.639, 3.479, 10.778], [4.035, 10.472, 4.456], [0.685, 14.387, 10.029], [10.074, 12.77, 14.429], [5.126, 0.106, 11.046], [11.399, 2.525, 6.397], [0.473, 9.449, 4.776], [4.464, 0.51, 13.321], [11.377, 12.269, 3.406], [6.945, 7.517, 2.333], [5.415, 4.33, 3.05], [6.719, 9.569, 13.865], [7.262, 0.63, 7.674], [6.39, 8.219, 8.414], [8.048, 12.6, 1.065], [9.781, 6.64, 10.178], [2.965, 3.937, 12.118], [6.35, 4.829, 5.144], [3.359, 10.469, 13.938], [0.002, 0.75, 12.181], [2.744, 8.938, 7.811], [9.502, 7.7, 8.106], [1.577, 12.464, 7.597], [8.245, 4.177, 12.328], [9.606, 11.552, 11.747], [0.798, 5.554, 0.621], [4.22, 13.166, 1.935], [5.355, 11.965, 7.836], [8.054, 13.732, 3.151], [8.264, 7.998, 13.375], [4.68, 8.783, 12.833], [0.477, 1.829, 8.667], [11.911, 4.99, 3.141], [2.201, 11.612, 12.163], [13.318, 0.08, 0.751]]}}, "structure_relaxed_by_dft": {"cubic_cell_side_angstrom": 14.583, "positions_angstrom": {"In": [[1.843, 2.103, 13.609], [13.606, 0.898, 6.632], [10.341, 5.762, 6.961], [13.744, 7.634, 5.938], [1.022, 6.157, 12.707], [12.538, 12.757, 9.739], [12.712, 6.715, 10.287], [10.429, 8.503, 3.686], [6.19, 3.194, 7.241], [13.176, 11.357, 5.026], [11.808, 11.258, 1.07], [0.548, 0.449, 2.45], [11.485, 0.381, 3.28], [14.386, 13.253, 13.6], [14.324, 8.513, 2.249], [14.445, 10.21, 12.254], [1.508, 7.318, 9.178], [9.711, 14.296, 7.834]], "Se": [[9.761, 2.287, 12.382], [1.653, 14.416, 5.822], [5.449, 11.078, 2.737], [7.951, 6.056, 0.795], [0.978, 4.132, 6.434], [7.03, 9.137, 6.501], [2.592, 1.685, 1.49], [1.876, 6.324, 6.735], [11.546, 9.282, 5.87], [14.147, 3.405, 0.215], [3.596, 13.228, 8.682], [2.383, 8.232, 11.685], [5.898, 2.241, 13.776], [2.777, 7.076, 3.414], [2.182, 8.037, 1.311], [13.434, 7.87, 12.667], [3.1, 4.768, 3.162], [1.009, 12.94, 4.061], [13.962, 6.146, 3.7], [11.746, 3.31, 11.647], [11.215, 0.392, 9.777], [10.545, 10.851, 9.186], [9.384, 3.603, 8.042], [12.435, 12.04, 12.318], [7.25, 11.505, 10.952], [13.604, 1.816, 4.107], [6.246, 14.186, 6.282], [12.427, 4.542, 13.477], [14.371, 10.901, 0.551], [8.681, 2.868, 2.725], [11.785, 8.571, 1.448], [2.913, 2.931, 5.954], [14.53, 10.767, 9.555], [2.41, 12.264, 1.42], [10.022, 5.897, 4.27], [6.934, 1.197, 2.771], [8.97, 11.763, 7.795], [0.326, 5.14, 10.383], [7.337, 4.891, 9.018], [8.179, 9.314, 2.721], [7.483, 13.873, 11.621], [10.317, 1.85, 1.447], [12.662, 13.059, 6.972], [3.847, 2.424, 8.05], [13.699, 8.721, 8.681], [4.482, 9.883, 9.064], [9.941, 1.015, 5.491], [4.601, 4.139, 14.121], [5.281, 8.33, 5.1], [12.879, 5.705, 7.558], [6.693, 3.545, 10.868], [4.087, 10.235, 4.557], [0.687, 14.453, 10.013], [9.985, 12.649, 14.402], [5.307, 14.547, 11.286], [11.384, 2.596, 6.507], [0.512, 9.587, 4.644], [4.402, 0.345, 13.49], [11.285, 12.286, 3.474], [7.036, 7.262, 2.621], [5.419, 4.34, 3.17], [5.786, 8.822, 14.1], [7.183, 0.789, 8.101], [6.294, 8.421, 8.622], [8.129, 12.481, 1.226], [10.126, 6.717, 10.486], [3.095, 4.01, 12.288], [6.481, 4.828, 5.22], [3.294, 11.245, 14.052], [14.557, 0.933, 12.093], [2.691, 9.284, 7.742], [9.479, 7.69, 8.46], [1.651, 12.714, 7.518], [8.264, 4.086, 12.512], [9.205, 10.53, 11.363], [0.76, 5.465, 0.601], [4.427, 13.122, 2.366], [5.397, 12.329, 7.468], [8.121, 13.826, 3.192], [7.771, 7.689, 13.661], [4.786, 8.868, 11.974], [0.48, 1.792, 8.633], [11.966, 4.966, 3.268], [1.932, 12.074, 12.303], [13.193, 0.108, 0.787]]}}, "run_times": ["melt and quench on a learned NEP in LAMMPS, and an anneal on PET-MAD-S 1.6, 6 runs (97 to 104 atoms): 1,007 to 1,778 s each on 4 vCPUs (AMD EPYC).", "r²SCAN+rVV10 relaxation in VASP, 6 runs (97 to 104 atoms): 775 to 3,485 s each on 16 vCPUs (AMD EPYC, Intel Xeon).", "a step, with no result, 4 runs: 91 to 154 s each on 16 vCPUs (AMD EPYC, Intel Xeon).", "r²SCAN+rVV10 elastic constants in VASP, 6 runs (97 to 104 atoms): 686 to 1,309 s each on 16 vCPUs (AMD EPYC, Intel Xeon).", "HSE06 levels in VASP, 4 runs (97 to 104 atoms): 242 to 950 s each on 16 vCPUs (AMD EPYC, Intel Xeon).", "r²SCAN optical spectrum in VASP, 4 runs (97 to 104 atoms): 503 to 760 s each on 16 vCPUs (AMD EPYC, Intel Xeon)."]}